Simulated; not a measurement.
{"material": "amorphous Al₀.₈Sn₀.₂O₁.₆ on 4H-SiC", "family": "amorphous insulators on GaN and silicon carbide", "design": {"channel": "4H-SiC", "host": "Al", "guest": "Sn", "share": 0.2, "nitrogen": 0}, "what": "band alignment of amorphous Al₀.₈Sn₀.₂O₁.₆ on 4H-SiC(0001)", "method": "The line-up is the mean of 10 stacks in r²SCAN, and the insulator's edges are the median of 6 vibrating cells in dielectric-dependent PBE0. All were quenched with the learned potential PET-MAD. The channel's edges are HSE06's, with spin–orbit coupling. The code is our DFT code, but for the channel's lattice and spin–orbit shift and the permittivity, which are VASP's. The interfaces are abrupt, with no interlayer. A stack has a gap if r²SCAN gives it over 0.3 eV at its one k-point. The others are averaged in, and the barriers are unsound if they are the majority. VASP is version 6.6.1, in our patched build r9 for the channel, and our patched build r10 for the permittivity. Stacks and cells of the glass are tested by their structures, with limits of our own, and those that fail are left out of the means. A stack fails if no chain of bonds leads through its insulator, if it holds a molecule of N₂, or if it partly crystallised. A cell of the glass fails for either of the last two reasons, and also counts as partly crystallised if neighbouring cations' bond-order vectors q₆ overlap by over 0.5 on average. One with a bond between two anions is also run in r²SCAN on 2×2×2 k-points, and fails unless it has a gap of at least 0.5 eV there. Any that fail several tests are counted under only one. The method's own check against measurements was made without these tests. PET-MAD gives forces in two ways, as the gradient of its energy and by a quicker direct prediction, which needn't agree with it. The glass alone was quenched with the gradient. The stacks, and the glasses in the method's own check against measurements, were quenched with the direct forces. On average, the middles of the stacks' films are 88% as dense as the glass. In 4 of the 10 stacks that count, a cation is bonded to only a few of the film's anions, all on one side, and so may be reduced. The optical permittivity is from r²SCAN in VASP.", "check_against_measurements": {"summary": "Barriers for holes were compared with 18 photoemission values from three groups, mostly of simple oxides on GaN. A change of insulator within one group's values was 0.63 eV off, against 1.03 eV for predicting no change, but among the metal oxides alone it was hardly better than predicting no change. Barriers for electrons failed the same check (1.6 eV off, no better than no change), and oxynitrides, the interface's own dipole and the other properties are unchecked.", "properties": {"barrier for holes": {"bar": "missed, with an error in a change of 0.63 eV, where 0.5 was allowed and predicting no change gives 1.03", "least_change_taken_as_resolved": "0.65 eV"}}, "failed": {"barrier for electrons": "an error in a change of 1.63 eV, against a bar of 0.50 and 1.60 for predicting no change"}}, "known_limit": "Against 12 measured cases on GaN and SiC, ten of this method's conduction edges were within about 0.8 eV, as often high as low. MgO's was about 3 eV too low, and that of an oxide of Al and Ti 1.5 eV too high. So a change in the barrier for electrons between insulators was no better than predicting none.", "caveats": ["By our own rule, a cell is partly crystallised if its cations' strongest Bragg peak is over half a perfect crystal's. Glassy ones have 0.15 to 0.4 of it, and some lie between.", "The hybrid's gaps of these glasses can miss those of real films by about 2 eV either way. Silica's is 9.9 eV against a measured 8.9 (Afanas'ev and Stesmans, 2000), and MgO's barriers on GaN are 2.3 eV for holes and 0.1 for electrons, against a measured 1.2 and 2.8 (Supardan and colleagues, 2019)."], "percent_of_stacks_with_a_gap": 40.0, "channel_gap_ev": 3.137, "values": {"electron_barrier_ev": null, "hole_barrier_ev": null, "insulator_gap_ev": 5.522, "density_g_cm3": 3.894, "optical_permittivity": 3.016}, "standard_errors_of_sampling": {"electron_barrier_ev": null, "hole_barrier_ev": null, "insulator_gap_ev": 0.085, "density_g_cm3": 0.029, "optical_permittivity": 0.017}, "tests_of_the_structures": {"stacks": {"calculated": 10, "passed": 10}, "cells_of_the_glass": {"calculated": 6, "passed": 6}}, "definitions": "The barrier for holes is the channel's valence edge less the insulator's, and that for electrons is the insulator's conduction edge less the channel's. By our own rule, the glass's valence edge passes over one filled level for every 20 anions, which in oxides usually puts it 0.2 to 0.7 eV under the highest, and with nitrogen can put it further. Its conduction edge passes over up to as many empty levels that are spread over fewer than ten atoms.", "notes_on_the_results": {"why_null": "Most of this design's stacks have no gap, so charge can cross their interfaces and pin the line-up. The mean barriers are left null, as are those of each stack with no gap. Values of electron_barrier_ev and hole_barrier_ev that aren't known to be sound are left out."}, "run_times": ["r²SCAN and HSE06 on the channel's crystal in our DFT code (8 atoms): 8 s on 16 vCPUs (Intel Xeon).", "melt and quench of the insulator on the channel with PET-MAD, 10 runs (297 atoms): 1,209 to 7,583 s each on 16 vCPUs (AMD EPYC).", "r²SCAN relaxation of the stack in our DFT code, 10 runs (393 atoms): 218 to 491 s each on 16 vCPUs (AMD EPYC, Intel Xeon).", "melt, quench and vibrations of the glass with PET-MAD, on its energy's gradient, 6 runs (117 atoms): 5,423 to 5,804 s each on 4 vCPUs (AMD EPYC).", "r²SCAN relaxation of the glass in our DFT code, 6 runs (117 atoms): 84 to 351 s each on 16 vCPUs (AMD EPYC, Intel Xeon).", "levels of the glass in our DFT code, once with HSE06 and twice with dielectric-dependent PBE0, 6 runs (117 atoms): 170 to 510 s each on 16 vCPUs (AMD EPYC, Intel Xeon)."]}